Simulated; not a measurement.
{"formula": "MnV3O9", "space_group": "C2/c", "property": "relaxed structure and formation energy", "method": {"name": "r²SCAN+U (U = 1.7 eV on Mn and 1 eV on V)", "program": "dft", "known_error": "On oxides and halides with a U in our tests, it missed measured formation enthalpies by 0.03 eV per atom and volumes by 1% on average. Its competing phases and elements may have used any of our builds. Put on one zero, their energies agreed within 0.13 meV per atom in nine of ten, but about one magnetic run in fifty ended in another state."}, "notes": ["A learned potential took the relaxation's first steps, and DFT finished it. No distortion of lower symmetry was looked for, except any that an order of spins or orbitals brings, so the crystal may be unstable against one.", "The hull is built from a list of measured and predicted phases of these elements, in the same method. Most of those were relaxed by a learned potential and then loosely by DFT, which in a few left the potential's cell as it was.", "The energies of the metals with a U, and of O₂, F₂ and Cl₂, each have a shift that is fitted to measured formation enthalpies.", "A label such as V1 counts that element's sites, in the structure's order.", "The formation energy is relative to Mn's fitted energy, V's fitted energy and O₂'s fitted energy.", "Our list of phases has no other structure of this formula, so none was compared.", "Its gap is called direct or indirect in the zone of the magnetic cell, which is twice as large as the crystal's primitive cell and folds its bands.", "In our tests on oxides, the gap in r²SCAN with a U missed measured ones by 0.5 eV on average, and was about as often too wide as too narrow.", "r²SCAN+U can choose the wrong magnetic order, or give one to a crystal that really has none."], "caution": "Some of these results are doubtful; see the notes after them.", "values": {"formation_energy_eV_per_atom": -2.245, "energy_above_hull_meV_per_atom": 10, "band_gap_eV": 1.39, "gap_is_direct": true, "least_direct_gap_eV": 1.39, "density_g_per_cm3": 2.99, "volume_Å3_per_atom": 15.03, "magnetic_order": "antiferromagnetic", "kind_of_order_is_decided_in_this_method": true, "net_moment_μB_per_formula_unit": 0.0, "dimensions_of_bonding": 3, "is_polar": false, "nearest_neighbours_Å": {"V–O": 1.63, "Mn–O": 1.91}, "neighbours": {"Mn": "6 O (2 at 1.91, 2 at 1.92 and 2 at 2.19 Å) [MnO₆ octahedron, uneven bonds]", "V1 and V2": "4 O at 1.63 to 1.78 Å [VO₄ tetrahedron, angles 105 to 112°]", "O1": "2 V at 1.76 Å (180° apart)", "O2": "2 V at 1.74 and 1.78 Å (151° apart)", "O3 and O4": "1 V at 1.67 to 1.69 Å and 1 Mn at 1.91 to 1.92 Å (V–O–Mn 140 to 150°)", "O5": "1 V at 1.63 Å and 1 Mn at 2.19 Å (V–O–Mn 132°)"}, "shortest_distances_of_other_pairs_Å": {"Mn–V": 3.37, "V–V": 3.41}, "lowest_mixture_of_other_formulas": [{"formula": "V2O5", "space_group": "P4/n", "share_of_atoms": 0.538, "formation_energy_eV_per_atom": -2.296, "structure_is_from": "our own calculations"}, {"formula": "MnV2O6", "space_group": "C2/m", "share_of_atoms": 0.346, "formation_energy_eV_per_atom": -2.333, "structure_is_from": "the Materials Project"}, {"formula": "MnO2", "space_group": "P4_2/mnm", "share_of_atoms": 0.115, "formation_energy_eV_per_atom": -1.836, "structure_is_from": "the Materials Project"}], "energy_above_that_mixture_meV_per_atom": 10}, "structure": {"cell": {"a": 14.047, "b": 6.94, "c": 10.158, "beta": 127.87}, "sites": [["Mn", "4c", 0.25, 0.25, 0], ["V", "4e", 0, 0.4785, 0.25], ["V", "8f", 0.1234, 0.0982, 0.1901], ["O", "4a", 0, 0, 0], ["O", "8f", 0.0742, 0.3299, 0.2011], ["O", "8f", 0.103, 0.3851, 0.9133], ["O", "8f", 0.1595, 0.0418, 0.8504], ["O", "8f", 0.237, 0.1235, 0.1865]], "relaxed_in": "r²SCAN+U (U = 1.7 eV on Mn and 1 eV on V)", "before_relaxation": {"source": "a calculated one from the Alexandria database", "space_group": "C2/c", "cell": {"a": 14.434, "b": 7.063, "c": 10.438, "beta": 127.98}, "sites": [["Mn", "4c", 0.25, 0.25, 0], ["V", "4e", 0, 0.4761, 0.25], ["V", "8f", 0.1226, 0.0975, 0.1884], ["O", "4a", 0, 0, 0], ["O", "8f", 0.0717, 0.3276, 0.1984], ["O", "8f", 0.1047, 0.3881, 0.9112], ["O", "8f", 0.1603, 0.044, 0.848], ["O", "8f", 0.2335, 0.125, 0.1811]]}}, "notes_on_the_results": {"notes": ["Through its 6 O, Mn shares corners with 6 V. Through its 4 O, each V shares corners with 2 Mn and 2 V (V–O–V 151 to 180°).", "The V₂O₅ in the mixture lies 11 meV per atom below a measured form, which is in space group Pmmn (COD 2020756).", "Occupations of the d shells' natural orbitals, out of 1 for each spin, with U = 1.7 eV on Mn and 1 eV on V: Mn, majority 0.99 × 3, 0.96, 0.43 and minority 0.24, 0.14, 0.09, 0.06 × 2; V1, 0.36, 0.35, 0.32, 0.29, 0.28 in both spins; V2, majority 0.38, 0.35, 0.33, 0.31, 0.29 and minority 0.37, 0.33, 0.32, 0.29, 0.27.", "The electrons with a U may settle in several states, and this is the lowest that a search found in this cell."]}, "run_times": {"relaxation_and_ground_state": ["The learned potential PET-OMat, first guess at the structure, which DFT may not use (26 atoms): 11 s on 4 vCPUs (AMD EPYC).", "r²SCAN+U single point, 19 runs (spin-polarised): from 9 s (26 atoms, 24 k-points) to 39 s (52 atoms, 54 k-points) on 16 vCPUs (AMD EPYC), summing to 6.0 min.", "r²SCAN+U search for the lowest filling of the orbitals, 2 runs (spin-polarised, light settings): 33 s (26 atoms, 12 k-points) and 47 s (52 atoms, 4 k-points) on 4 vCPUs (AMD EPYC).", "r²SCAN+U relaxation (26 atoms, 24 k-points, spin-polarised, 8 steps): 27 s on 16 vCPUs (AMD EPYC).", "r²SCAN+U single point with band energies, 2 runs (52 atoms, 54 k-points, spin-polarised): 75 s (bands at 5 k-points) and 1.9 min (bands at 58 k-points) on 16 vCPUs (AMD EPYC).", "Together these used 2.7 vCPU-hours."]}}